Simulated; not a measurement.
{"formula": "SbO2", "space_group": "C2/c", "property": "spin–orbit splittings at the band edges", "method": {"name": "r²SCAN with spin–orbit coupling", "program": "dft", "known_error": "In our tests on 11 semiconductors with no atom heavier than tellurium, r²SCAN's split-off energies were typically 5% under the measured ones (in Carrier and Wei, arXiv:cond-mat/0403409), while its gaps are usually too narrow, and its spin splittings have had only one test against measurement (Sakano et al., arXiv:1205.3005)."}, "notes": ["The bands, and so the gap, were made self-consistent with spin–orbit coupling, with no atom moved.", "The crystal has an inversion, which with time reversal keeps every level twofold, so no band's spins are split.", "Coordinates of k are in the reciprocal axes of the conventional cell.", "The remaining notes are on the crystal's structure and ground state.", "The gap in r²SCAN is typically 20 to 30% too narrow, by our tests."], "caution": "The crystal's structure or ground state is in some doubt; see the notes after the results.", "values": {"r²SCAN_gap_without_the_coupling_eV": 2.82, "r²SCAN_gap_with_the_coupling_eV": 2.81, "valence_top_at": "near k = (0.17, 0, 0.1)", "conduction_bottom_at": "near k = (0.67, 0, 0.02)", "valence_spin_splitting_meV": 0, "valence_spin_splitting_coefficient_α_eV_Å": 0, "conduction_spin_splitting_meV": 0, "conduction_spin_splitting_coefficient_α_eV_Å": 0}, "measured": ["Measured on SbO2 (Pna21): band gap 3.26 eV (powder, UV-vis absorption at room temperature).", "Measured on Sb2O4 (phase not stated): optical gap 2.95 eV (UV spectroscopy)."], "structure": {"cell": {"a": 12.127, "b": 4.864, "c": 5.406, "beta": 104.21}, "sites": [["Sb", "4c", 0.25, 0.25, 0], ["Sb", "4e", 0, 0.2124, 0.25], ["O", "8f", 0.0938, 0.0876, 0.9657], ["O", "8f", 0.1924, 0.5517, 0.1761]], "relaxed_in": "r²SCAN", "starting_structure": "a calculated one from the Alexandria database"}, "ground_state": {"method": "r²SCAN", "program": "dft", "energy_above_hull_meV_per_atom": 0, "magnetic_order": "none"}, "notes_on_the_results": {"notes": ["Without the coupling, neither edge is a threefold level that lies clear of the other bands, so no split-off energy is given.", "The remaining notes are on the crystal's structure and ground state.", "The crystal's relaxation moved far from the starting structure."]}, "run_times": {"this_property": ["r²SCAN+SOC single point with band energies (12 atoms, 60 k-points, with a search for the band edges over many further k-points): 11 s on 16 vCPUs (AMD EPYC)."]}}